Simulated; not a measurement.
{"conductor": "Ir (fcc)", "grain_boundary": "asymmetric 52.2° boundary (3 -4 0)/(2 -11 10) (Σ75)", "guest": "C", "series": ["C at the asymmetric 52.2° boundary (3 -4 0)/(2 -11 10) (Σ75) of Ir (fcc)", "1.8 guests per nm² at the asymmetric 52.2° boundary (3 -4 0)/(2 -11 10) (Σ75) of Ir (fcc)"], "method_of_the_energies": "Plane-wave PAW DFT in our DFT code, at 0 K, without vibrations or spin–orbit coupling. The periodic cell has 243 atoms, and two boundaries about 16 Å apart, which an inversion makes alike. r²SCAN relaxed its atoms (to 0.015 eV/Å, on a coarser mesh, and without the program's test for saddles) and its third vector. The energies are single points on a mesh of 18 k-points in the whole zone, in a single layer along the normal, with a Gaussian smearing of 0.15 eV extrapolated to none, and with the search for lower electronic states on. Those in PBEsol and RPBE are on r²SCAN's structures, scaled evenly to each method's own bulk volume. The plane waves fade out smoothly around 570 eV in r²SCAN, 510 eV in PBEsol and 510 eV in RPBE. The segregation energy is the mean cost of moving a guest to the boundary from the perfect crystal, so a negative one favours the boundary. In the perfect crystal the guest has the lowest of 3 forms that r²SCAN relaxed, in holes that a learned potential proposed or in an atom's place. That cell is fixed, and has 144 sites and 70 k-points. Any of the host's atoms that are gained or lost count at the bulk's energy. The clean boundary has the same cutoffs and k-points.", "method_of_the_resistance": "Landauer transmission at zero bias between two semi-infinite perfect crystals, from plane-wave PAW DFT in our DFT code, in r²SCAN, PBEsol, LAK (the meta-GGA of Lebeda, Aschebrock and Kümmel) and PBEsol+SOC (with spin–orbit coupling), all on one structure. The junction's potential comes from a slab of 356 atoms, with about 15 Å or more of each crystal, k-points that span 38 Å or more, a Gaussian smearing of 0.1 eV and no search for lower electronic states. Each crystal's potential comes from a bulk run of its own. The plane waves fade out smoothly around 570 eV in r²SCAN, 510 eV in PBEsol, 570 eV in LAK and 510 eV in PBEsol+SOC. The conductance per area, G, is averaged over the electrons' energies at 300 K, with the atoms at rest, and is summed over 42 inequivalent k-points in r²SCAN, on a fixed mesh of 10×8. With G₁ and G₂ the perfect crystals' ballistic conductances, the specific resistance is 1/G − (1/G₁ + 1/G₂)/2, a formula that takes the arriving electrons' directions to be randomised. 1 fΩ m² is 10⁻¹⁵ Ω m². The junction is one boundary of the periodic cell, cut midway to the next on each side, and not relaxed again. The program's second, refined self-consistent run was left out.", "structure_found_by": "The clean boundary is the lowest that r²SCAN relaxed after a search on learned potentials. Each of its repeats was given 2 guests. 2 independent searches, and one more from their best, made 3,788 trials on the learned NEP89 and PET-MAD-XS, many with annealing, that varied the guests' places and the host's atoms. The learned PET-MAD ranked the best, and another learned potential annealed the lowest again. r²SCAN relaxed 11 candidates, and this is the lowest that ended soundly, as the relaxation's mesh ranked them. No larger repeat was tried, and the search kept the boundary to a layer about 10 Å thick. The host could rebuild, so the added resistance includes any change of the host's own form, and the segregation energy any gain that the clean boundary's search had missed.", "tests": "For three lone O and C atoms at such boundaries in Ru and Cu, finer meshes at the boundary changed the segregation energy by at most 0.025 eV (2.5%). A finer sum over k-points, with 15 Å of each crystal in place of 11, changed the added resistance by at most 3% of itself. Thicker grains weren't tested with a guest. Without one, grains about 1.7 times as thick changed the resistance by 7% in MoSi2, by 4% in Cu and by under 2% in seven other conductors. On 15 ordered grain boundaries in 11 conductors, 25 Å of each crystal in the slab changed the resistance by at most 0.5%. As a second code, SIESTA with TBtrans repeated 21 of our smaller general boundaries and faults in PBEsol, on the same structures and by the same formula. Of those, 9 had guests, and all were drawn at random. Our DFT code's whole resistance differed from SIESTA's by a median 0.9%, and by at most 19%.", "lab_check": "We found no usable measurement of what a known amount of an impurity adds to a boundary's resistance. On elemental metals' clean boundaries this method missed its lab check, as in earlier studies, since real polycrystals resisted up to several times as much. These energies haven't been compared with measurements.", "geometry": {"chosen": "At random, from the boundaries with unlike planes on the two sides that fit a small periodic cell, are turned by over 15° and lie over 10° from a symmetric one, leaving out those near Σ3 to Σ11. It stands for a general boundary, but isn't a draw from a real film's.", "lower grain": {"plane": "(3 -4 0)", "along_x": "[4 3 1]"}, "upper grain": {"plane": "(2 -11 10)", "along_x": "[5 0 -1]"}, "disorientation_deg": 52.2, "that_smallest_equivalent_rotation's_axis_from_the_boundary's_normal_deg": 90, "sigma": 75, "largest_strain_of_either_grain_in_the_plane_percent": 0.0, "r²SCAN_lattice_constants_A": [3.845, 3.845, 3.845]}, "guests_per_nm2": 1.8, "segregation_energy_eV": {"r²SCAN": -1.86, "PBEsol": -1.78, "RPBE": -1.62}, "resistance": {"r²SCAN": {"specific_resistance_fOhm_m2": 0.611, "conductance_per_fOhm_m2": 0.905, "perfect_crystal's_ballistic_conductance_per_fOhm_m2": {"lower grain": 2.04, "upper grain": 2.01}, "percent_of_channels_reflected": {"lower grain": 55.6, "upper grain": 55.0}, "percent_that_must_reflect_for_want_of_a_channel_at_the_same_wavevector_of_this_cell": {"lower grain": 4.0, "upper grain": 3.0}, "change_in_the_resistance_on_every_other_k_point_percent": -0.3}, "PBEsol": {"specific_resistance_fOhm_m2": 0.599, "conductance_per_fOhm_m2": 0.9192, "perfect_crystal's_ballistic_conductance_per_fOhm_m2": {"lower grain": 2.06, "upper grain": 2.03}, "percent_of_channels_reflected": {"lower grain": 55.4, "upper grain": 54.7}, "percent_that_must_reflect_for_want_of_a_channel_at_the_same_wavevector_of_this_cell": {"lower grain": 4.0, "upper grain": 3.0}, "change_in_the_resistance_on_every_other_k_point_percent": -0.1}, "LAK": {"specific_resistance_fOhm_m2": 0.639, "conductance_per_fOhm_m2": 0.8761, "perfect_crystal's_ballistic_conductance_per_fOhm_m2": {"lower grain": 2.01, "upper grain": 1.97}, "percent_of_channels_reflected": {"lower grain": 56.3, "upper grain": 55.6}, "percent_that_must_reflect_for_want_of_a_channel_at_the_same_wavevector_of_this_cell": {"lower grain": 4.0, "upper grain": 3.0}, "change_in_the_resistance_on_every_other_k_point_percent": -0.4}, "PBEsol+SOC": {"specific_resistance_fOhm_m2": 0.634, "conductance_per_fOhm_m2": 0.8691, "perfect_crystal's_ballistic_conductance_per_fOhm_m2": {"lower grain": 1.95, "upper grain": 1.92}, "percent_of_channels_reflected": {"lower grain": 55.4, "upper grain": 54.8}, "percent_that_must_reflect_for_want_of_a_channel_at_the_same_wavevector_of_this_cell": {"lower grain": 4.0, "upper grain": 3.0}, "change_in_the_resistance_on_every_other_k_point_percent": -0.2}}, "its_range_across_methods_as_percent_of_their_mean": 6.5, "resistivity_that_one_such_boundary_across_a_line_every_10_nm_would_add_uOhm_cm": {"r²SCAN": 6.11, "PBEsol": 5.99, "LAK": 6.39, "PBEsol+SOC": 6.34}, "the_clean_boundary": {"r²SCAN_energy_J_m2": 1.83, "specific_resistance_fOhm_m2": {"r²SCAN": 0.587, "PBEsol": 0.573, "LAK": 0.616, "PBEsol+SOC": 0.612}}, "added_resistance": {"fOhm_m2": {"r²SCAN": 0.024, "PBEsol": 0.026, "LAK": 0.023, "PBEsol+SOC": 0.022}, "as_percent_of_the_clean": {"r²SCAN": 4.1, "PBEsol": 4.6, "LAK": 3.7, "PBEsol+SOC": 3.6}, "agreement": "Every method has the resistance rise.", "fOhm_m2_on_every_other_k_point": {"r²SCAN": 0.022, "PBEsol": 0.025, "LAK": 0.02, "PBEsol+SOC": 0.021}}, "the_boundary": {"about": "In r²SCAN, against the perfect crystal with as many atoms. An atom is disturbed if its dozen or so nearest neighbours lie, as a root mean square, over 0.27 Å from their places on either side. Those counts, the distances and the holes are of the host's atoms alone. A guest's neighbours reach to 1.25 times its shortest bond to another element, allowing for the atoms' sizes.", "guests": [{"height_over_the_boundary's_plane_A": -1.4, "neighbours_A": [["Ir", 2.01], ["Ir", 2.01], ["Ir", 2.04], ["Ir", 2.16], ["Ir", 2.19]], "Voronoi_volume_A3": 10.7, "Bader_charge_e": -0.53}, {"height_over_the_boundary's_plane_A": -0.3, "neighbours_A": [["Ir", 1.94], ["Ir", 1.95], ["Ir", 2.01], ["Ir", 2.02]], "Voronoi_volume_A3": 11.2, "Bader_charge_e": -0.49}], "the_guest_in_the_bulk": {"sort": "an added atom", "neighbours_A": [["Ir", 2.03], ["Ir", 2.03], ["Ir", 2.03], ["Ir", 2.03], ["Ir", 2.03], ["Ir", 2.03]], "Voronoi_volume_A3": 8.4, "Bader_charge_e": -0.67}, "with_the_guests": {"repeat's_area_A2": 110.9, "excess_volume_A3_per_A2": 0.44, "disturbed_atoms_per_nm2": 36.1, "thickness_of_their_layer_A": 7.9, "change_in_pairs_within_3.28_A_per_nm2": {"Ir–Ir": -27.1}, "shortest_distances_A": {"Ir–Ir": {"here": 2.48, "in_the_bulk": 2.72}}, "roomiest_hole's_distance_to_its_atoms_A": {"here": 2.18, "in_the_bulk": 1.92}}, "clean": {"repeat's_area_A2": 110.9, "excess_volume_A3_per_A2": 0.33, "disturbed_atoms_per_nm2": 36.1, "thickness_of_their_layer_A": 7.7, "change_in_pairs_within_3.28_A_per_nm2": {"Ir–Ir": -25.3}, "shortest_distances_A": {"Ir–Ir": {"here": 2.49, "in_the_bulk": 2.72}}, "roomiest_hole's_distance_to_its_atoms_A": {"here": 2.28, "in_the_bulk": 1.92}}}, "structure": {"repeat_in_the_plane_A": [[9.8028, 0.0, 0.0], [2.2622, 11.3109, 0.0]], "lower_crystal": {"fills_the_heights_below_A": 0.0, "vectors_A": [[0.7541, 3.7703, 0.0], [-9.0487, 3.7703, 0.0], [-2.6392, 0.5278, 0.3845]], "atoms_A": [["Ir", 3.582, 11.047, -0.192]]}, "atoms_between_A": [["Ir", 8.484, 0.27, 0.182], ["Ir", 9.988, 7.802, 0.19], ["Ir", 9.238, 4.033, 0.193], ["Ir", 7.348, 8.318, 0.561], ["Ir", 5.839, 0.799, 0.588], ["Ir", 6.601, 4.57, 0.6], ["Ir", 4.713, 8.845, 0.928], ["Ir", 3.204, 1.322, 0.956], ["Ir", 3.957, 5.107, 0.971], ["Ir", 2.069, 9.392, 1.329], ["Ir", 1.305, 5.612, 1.333], ["Ir", 0.567, 1.856, 1.359], ["Ir", 9.231, 9.92, 1.714], ["Ir", 8.49, 6.148, 1.731], ["Ir", 7.724, 2.364, 1.758], ["Ir", 6.594, 10.439, 2.091], ["Ir", 5.844, 6.663, 2.104], ["Ir", 5.089, 2.914, 2.124], ["Ir", 3.183, 7.207, 2.481], ["Ir", 3.958, 10.966, 2.503], ["Ir", 2.439, 3.44, 2.506], ["Ir", 8.876, 0.188, 2.821], ["Ir", 10.367, 7.788, 2.876], ["Ir", 9.599, 3.924, 2.907], ["Ir", 7.746, 8.235, 3.257], ["Ir", 6.175, 0.71, 3.272], ["Ir", 6.994, 4.451, 3.275], ["Ir", 5.067, 8.766, 3.588], ["Ir", 3.56, 1.246, 3.647], ["Ir", 4.341, 5.04, 3.661], ["Ir", 1.682, 5.559, 3.988], ["Ir", 0.96, 1.733, 4.012], ["Ir", 2.479, 9.357, 4.03], ["Ir", 8.901, 6.066, 4.398], ["Ir", 9.697, 9.986, 4.528], ["Ir", 8.061, 2.145, 4.552], ["Ir", 6.926, 10.273, 4.716], ["Ir", 6.272, 6.568, 4.773], ["Ir", 5.405, 2.866, 4.822], ["Ir", 3.591, 7.153, 5.158], ["Ir", 2.862, 3.452, 5.159], ["Ir", 4.425, 11.018, 5.347], ["Ir", 10.831, 7.689, 5.478], ["Ir", 10.005, 3.771, 5.598], ["C", 8.087, 0.227, 5.618], ["Ir", 7.405, 4.414, 5.942], ["Ir", 6.131, 0.671, 5.995], ["Ir", 8.208, 8.232, 6.015], ["Ir", 5.52, 8.57, 6.175], ["Ir", 4.783, 4.956, 6.317], ["Ir", 9.724, 1.103, 6.393], ["Ir", 2.59, 9.605, 6.67], ["C", 1.817, 4.263, 6.682], ["Ir", 9.418, 5.939, 6.971], ["Ir", 3.746, 1.882, 6.999], ["Ir", 2.354, 6.055, 7.182], ["Ir", 6.41, 10.658, 7.233], ["Ir", 6.764, 6.513, 7.373], ["Ir", 7.492, 2.445, 7.57], ["Ir", 10.147, 10.951, 7.687], ["Ir", 10.371, 8.292, 7.911], ["Ir", 1.434, 2.947, 8.073], ["Ir", 1.779, 0.252, 8.078], ["Ir", 4.399, 8.924, 8.421], ["Ir", 5.171, 3.523, 8.552], ["Ir", 4.615, 6.24, 8.586], ["Ir", 5.632, 0.884, 8.688], ["Ir", 8.191, 9.451, 8.783], ["Ir", 8.994, 4.131, 9.052], ["Ir", 9.335, 1.4, 9.164], ["Ir", 8.582, 6.828, 9.174], ["Ir", 2.176, 9.995, 9.343], ["Ir", 2.495, 7.328, 9.542], ["Ir", 2.852, 4.653, 9.597], ["Ir", 3.305, 1.955, 9.666], ["Ir", 5.965, 10.558, 9.865], ["Ir", 6.284, 7.857, 9.955], ["Ir", 6.667, 5.222, 10.038], ["Ir", 7.091, 2.561, 10.185], ["Ir", 9.713, 11.112, 10.374], ["Ir", 10.077, 8.443, 10.575], ["Ir", 10.446, 5.754, 10.673], ["Ir", 1.009, 3.063, 10.716], ["Ir", 1.409, 0.369, 10.839], ["Ir", 4.06, 8.988, 11.048], ["Ir", 4.398, 6.297, 11.193], ["Ir", 4.794, 3.616, 11.235], ["Ir", 5.18, 0.928, 11.371], ["Ir", 7.802, 9.543, 11.52], ["Ir", 8.193, 6.858, 11.729], ["Ir", 8.558, 4.174, 11.752], ["Ir", 8.931, 1.465, 11.88], ["Ir", 11.59, 10.103, 12.059], ["Ir", 2.163, 7.416, 12.211], ["Ir", 2.534, 4.709, 12.293], ["Ir", 2.902, 2.029, 12.387], ["Ir", 5.55, 10.656, 12.553], ["Ir", 5.924, 7.962, 12.699], ["Ir", 6.304, 5.272, 12.801], ["Ir", 6.678, 2.589, 12.908], ["Ir", 9.323, 11.205, 13.057], ["Ir", 9.693, 8.523, 13.229], ["Ir", 10.077, 5.826, 13.345], ["Ir", 0.647, 3.133, 13.426], ["Ir", 1.035, 0.456, 13.565], ["Ir", 3.67, 9.081, 13.73], ["Ir", 4.038, 6.383, 13.854], ["Ir", 4.427, 3.682, 13.941], ["Ir", 4.805, 1.002, 14.077], ["Ir", 7.438, 9.626, 14.215], ["Ir", 7.809, 6.939, 14.377], ["Ir", 8.196, 4.242, 14.443], ["Ir", 8.567, 1.552, 14.584], ["Ir", 11.21, 10.18, 14.736], ["Ir", 1.789, 7.492, 14.875], ["Ir", 2.165, 4.794, 14.968], ["Ir", 2.539, 2.105, 15.095], ["Ir", 5.177, 10.731, 15.243], ["Ir", 5.556, 8.042, 15.378], ["Ir", 5.931, 5.347, 15.493], ["Ir", 6.311, 2.658, 15.61], ["Ir", 8.948, 11.281, 15.755]], "upper_crystal": {"fills_the_heights_above_A": 15.819, "vectors_A": [[9.8028, 0.0, 0.0], [2.2622, 11.3109, 0.0], [0.377, -2.6895, 0.1282]], "atoms_A": [["Ir", 6.685, -0.03, 15.755]]}}, "run_times": ["search for the boundary's low forms, on the learned potentials NEP89, PET-MAD-XS and PET-MAD, 3 runs: 3,929 to 3,964 s each on 32 vCPUs (AMD EPYC).", "anneals by molecular dynamics, and relaxations with a learned potential, and not DFT (243 atoms): 540 s on one shared H100.", "r²SCAN relaxation of a form of the boundary, in our DFT code, 11 runs (243 atoms): 19 to 56 s each on one H200.", "r²SCAN relaxation of the clean boundary, in our DFT code (239 atoms): 13 s on one H200.", "relaxations of the guest in the perfect crystal's holes, on the learned potential PET-MAD (145 atoms): 71 s on 32 vCPUs (AMD EPYC).", "r²SCAN relaxation of the guest in the perfect crystal, in our DFT code, 3 runs (144 to 145 atoms): 13 to 32 s each on one H200.", "r²SCAN single point of the perfect supercell, in our DFT code, 2 runs (144 atoms): 12 to 70 s each on one H200.", "r²SCAN single point of the guest in the perfect crystal, in our DFT code (145 atoms): 108 s on one H200.", "PBEsol relaxation of the bulk, in our DFT code (1 atoms): 6 s on 16 vCPUs (AMD EPYC).", "PBEsol single point of the guest in the perfect crystal, in our DFT code (145 atoms): 63 s on one H200.", "PBEsol single point of the perfect supercell, in our DFT code (144 atoms): 47 s on one H200.", "RPBE relaxation of the bulk, in our DFT code (1 atoms): 9 s on 16 vCPUs (AMD EPYC).", "RPBE single point of the guest in the perfect crystal, in our DFT code (145 atoms): 61 s on one H200.", "RPBE single point of the perfect supercell, in our DFT code (144 atoms): 40 s on one H200.", "r²SCAN single point of the bicrystal with its guests, in our DFT code (243 atoms): 91 s on one H200.", "r²SCAN single points of the grains' perfect crystals, in our DFT code (1 atoms): 13 s on one H200.", "PBEsol single point of the bicrystal with its guests, in our DFT code (243 atoms): 46 s on one H200.", "PBEsol single points of the grains' perfect crystals, in our DFT code (1 atoms): 9 s on one H200.", "RPBE single point of the bicrystal with its guests, in our DFT code (243 atoms): 47 s on one H200.", "RPBE single points of the grains' perfect crystals, in our DFT code (1 atoms): 13 s on one H200.", "r²SCAN single point of the bicrystal, in our DFT code (239 atoms): 85 s on one H200.", "PBEsol single point of the bicrystal, in our DFT code (239 atoms): 45 s on one H200.", "RPBE single point of the bicrystal, in our DFT code (239 atoms): 49 s on one H200.", "r²SCAN transmission in our DFT code, 2 runs (354 to 356 atoms): 348 to 365 s each on one H200.", "PBEsol transmission in our DFT code, 2 runs (354 to 356 atoms): 274 to 281 s each on one H200.", "LAK transmission in our DFT code, 2 runs (354 to 356 atoms): 348 to 357 s each on one H200.", "transmission in our DFT code, with no result as it ran out of memory, 2 runs: 138 to 165 s each on one H200.", "PBEsol+SOC transmission in our DFT code, in which at least one calculation stopped for want of memory, 2 runs: 6 to 8 s each on 32 vCPUs (AMD EPYC, Intel Xeon).", "PBEsol+SOC transmission in our DFT code, 2 runs (354 to 356 atoms): 4,634 to 8,313 s each on one H100.", "r²SCAN relaxation of the boundary with its guests taken out again, in our DFT code (239 atoms): 31 s on one H200."]}